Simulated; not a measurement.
{"formula": "C19H16ClNO3", "space_group": "P2_1", "property": "Bader charges", "method": {"name": "r²SCAN+rVV10, with Bader's analysis of the density", "program": "our DFT code", "known_error": "In our tests on over 100 crystals, our DFT code's and VASP's mean charges of an element differed by 0.01 e in the median, and by about 0.3 e at most, in perchlorates, where our DFT code's match a calculation with all the electrons."}, "notes": ["Sites are numbered by element in the order of the structure's list, and are given only where an element's atoms differ by 0.05 e or more.", "A Bader charge is not an oxidation state: in a salt it's usually smaller, and in an alloy it also counts how the atoms share the space.", "Our own script averages the atoms' charges, and gives any maximum of the density on a bond between two like atoms of a non-metal or metalloid to those atoms.", "The remaining notes are on the crystal's structure and ground state.", "In a crystal of molecules, the gap in r²SCAN+rVV10 was typically 35 to 45% narrower than by G₀W₀ in our tests."], "values": {"mean_charges_e": {"C": 0.06, "H": 0.06, "O": -0.73, "N": 0.34, "Cl": -0.26}, "charges_of_unlike_sites_e": {"C1": -0.04, "C2": -0.05, "C3": -0.02, "C4": 0.01, "C5": 0.0, "C6": 0.01, "C7": 0.02, "C8": 0.0, "C9": 0.05, "C10": 0.23, "C11": 0.02, "C12": 0.03, "C13": -0.05, "C14": 0.01, "C15": -0.04, "C16": 0.99, "C17": -0.04, "C18": 0.02, "C19": 0.0, "H1": 0.05, "H2": 0.11, "H3": 0.06, "H4": 0.12, "H5": 0.08, "H6": 0.0, "H7": 0.01, "H8": 0.05, "H9": 0.08, "H10": 0.02, "H11": 0.01, "H12": 0.03, "H13": 0.08, "H14": 0.12, "H15": 0.09, "H16": 0.08, "O1": -0.51, "O2": -0.5, "O3": -1.2}, "mean_basin_volumes_Å3": {"C": 10.0, "H": 6.5, "O": 17.1, "N": 7.0, "Cl": 30.3}}, "structure": {"cell": {"a": 11.062, "b": 6.2, "c": 12.587, "beta": 114.32}, "sites": [["C", "2a", 0.0216, 0, 0.173], ["C", "2a", 0.0316, 0.1578, 0.7686], ["C", "2a", 0.0728, 0.3623, 0.8163], ["C", "2a", 0.0986, 0.5885, 0.2641], ["C", "2a", 0.1521, 0.935, 0.2065], ["C", "2a", 0.158, 0.8135, 0.5583], ["C", "2a", 0.1885, 0.728, 0.25], ["C", "2a", 0.1815, 0.6249, 0.6218], ["C", "2a", 0.2155, 0.4387, 0.8595], ["C", "2a", 0.2593, 0.8981, 0.5325], ["C", "2a", 0.2775, 0.4601, 0.9934], ["C", "2a", 0.2906, 0.242, 0.0515], ["C", "2a", 0.2988, 0.291, 0.8219], ["C", "2a", 0.3054, 0.5217, 0.6606], ["C", "2a", 0.3371, 0.3321, 0.7351], ["C", "2a", 0.3511, 0.0893, 0.8903], ["C", "2a", 0.3781, 0.0911, 0.0177], ["C", "2a", 0.3808, 0.7951, 0.5642], ["C", "2a", 0.4024, 0.6056, 0.6272], ["H", "2a", -0.0069, 0.1618, 0.1387], ["H", "2a", 0.0631, 0.8942, 0.529], ["H", "2a", 0.1008, 0.0491, 0.7549], ["H", "2a", 0.13, 0.4314, 0.303], ["H", "2a", 0.102, 0.5554, 0.6395], ["H", "2a", 0.192, 0.1712, 0.0261], ["H", "2a", 0.2163, 0.5682, 0.0194], ["H", "2a", 0.2158, 0.5996, 0.824], ["H", "2a", 0.2254, 0.0439, 0.2008], ["H", "2a", 0.3343, 0.2622, 0.1462], ["H", "2a", 0.3753, 0.535, 0.0214], ["H", "2a", 0.377, 0.9251, 0.0465], ["H", "2a", 0.4066, 0.2183, 0.7252], ["H", "2a", 0.4559, 0.862, 0.5399], ["H", "2a", 0.4809, 0.1494, 0.062], ["H", "2a", 0.4965, 0.5226, 0.6527], ["O", "2a", 0.1291, 0.1912, 0.4436], ["O", "2a", 0.3255, 0.1742, 0.4455], ["O", "2a", 0.3772, 0.9312, 0.8453], ["N", "2a", 0.2366, 0.1008, 0.4695], ["Cl", "2a", 0.3514, 0.6438, 0.2893]], "relaxed_in": "r²SCAN+rVV10", "starting_structure": "a measured one from the Crystallography Open Database"}, "ground_state": {"method": "r²SCAN+rVV10", "program": "our DFT code", "energy_above_hull_meV_per_atom": 310, "magnetic_order": "none"}, "notes_on_the_results": {"notes": ["The basins leave out 3% of the cell, where the density is under 0.001 electrons per bohr³.", "The remaining notes are on the crystal's structure and ground state.", "Its volume ends 6% smaller than in the measured structure from which it began. The calculation leaves out thermal and zero-point expansion."]}, "run_times": {"this_property": ["Our DFT code, r²SCAN+rVV10 single point with Bader charges (80 atoms, 54 k-points): 46 s on 16 vCPUs (AMD EPYC)."]}}